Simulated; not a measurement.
{"formula": "La2YIn", "space_group": "I4/mmm", "property": "orbital make-up of the electronic states", "method": {"name": "r²SCAN, with Löwdin's projections of the states", "program": "our DFT code", "known_error": "In our tests on 61 crystals, our DFT code and VASP agreed within 0.05 eV on a centre and 1 point on a share nine times in ten, but another choice of orbitals often changes a share by 10 to 60% of itself, and typically moves a centre by 0.1 eV, or by 0.3 for an early metal's d and 0.7 for a metal's p."}, "notes": ["Our DFT code projects the states on free atoms' orbitals, made orthogonal by Löwdin's method, and our own script averages over energy, so counts and shares are approximate.", "A shell's centre is the mean energy of the middle 80% of its filled states, over all its element's atoms, and its marks are the means around their 10% and 90% points. Its count includes its share of the bonds, so a formally empty shell has one too.", "Energies are from the Fermi level, and states are counted down to −12 eV, or −17 for La 5d, Y 4d, In 5s and In 5p. A shell may have gaps between its marks, so its centre is a mean and needn't be a level. Weight in a distant band can pull a mark far out, and the centre too.", "Densities of states are of both spins, and are converged to about 5%, except beside narrow peaks and in dips. Those at the Fermi level are averaged over about 0.1 eV, so beside a steep edge they take in its tail.", "The rest of the states lies in shells that aren't named, such as most elements' outer s, or in no orbital, as between the atoms. Most metals' empty p shells aren't projected on, so their neighbours' counts and shares take in part of that weight.", "The d shells of La and Y are wide enough to take in part of the neighbours' states, so their weight in the filled states and at the Fermi level can be too high.", "The f shell of La is empty in the free atom, so its count is mixed in from other states, and its weight in the filled states and at the Fermi level depends much on the projection.", "These states are calculated without spin–orbit coupling, which would split In 5p."], "caution": "The crystal's structure or ground state is in some doubt; see the notes after the results.", "structure": {"cell": {"a": 4.856, "c": 10.614}, "sites": [["La", "4d", 0, 0.5, 0.25], ["Y", "2a", 0, 0, 0], ["In", "2b", 0, 0, 0.5]], "relaxed_in": "r²SCAN", "starting_structure": "a calculated one from the Alexandria database"}, "values": {"filled_shells": {"La 5d": {"electrons_per_atom": 2.4, "centre_eV": -1.17, "lower_mark_eV": -3.4, "upper_mark_eV": -0.2}, "La 4f": {"electrons_per_atom": 0.1, "centre_eV": -0.77, "lower_mark_eV": -1.9, "upper_mark_eV": -0.1}, "Y 4d": {"electrons_per_atom": 1.8, "centre_eV": -1.09, "lower_mark_eV": -3.7, "upper_mark_eV": -0.3}, "In 5s": {"electrons_per_atom": 1.2, "centre_eV": -5.41, "lower_mark_eV": -5.9, "upper_mark_eV": -4.6}, "In 5p": {"electrons_per_atom": 2.2, "centre_eV": -1.48, "lower_mark_eV": -2.5, "upper_mark_eV": -0.7}}, "states_at_the_fermi_level_per_eV_per_atom": 1.12, "mean_states_per_eV_per_atom_in_ranges_from_the_fermi_level": {"−1.5 to 0 eV": 1.14, "−0.3 to 0 eV": 0.98, "0 to 0.3 eV": 1.07, "0 to 1.5 eV": 1.38}, "shares_at_the_fermi_level_percent": {"La 5d": 59, "Y 4d": 18, "La 4f": 6, "In 5p": 6, "the rest": 11}, "states_at_the_fermi_level_per_eV_per_atom_of_its_element": {"La 5d": 1.33, "La 4f": 0.14, "Y 4d": 0.8, "In 5s": 0.013, "In 5p": 0.25}}, "ground_state": {"method": "r²SCAN", "program": "our DFT code", "energy_above_hull_meV_per_atom": 38, "magnetic_order": "none"}, "notes_on_the_results": {"notes": ["Within 1.5 eV of the Fermi level the density of states, per eV and atom and averaged over about 0.1 eV, is highest (2.03) at +1.30 eV. Within 1.5 eV of the Fermi level it is lowest (0.74) at −0.60 eV.", "The remaining notes are on the crystal's structure and ground state.", "Another structure of this formula, one from Alexandria in space group P4/mmm, lies 13 meV per atom below the crystal."]}, "run_times": {"this_property": ["Our DFT code, r²SCAN single point with density of states (4 atoms, 8×8×8 k-mesh, 15×15×15 k-mesh for the density of states): 62 s on 4 vCPUs (Intel Xeon)."]}}